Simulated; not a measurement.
{"subject": "Diffusion of one Ir adatom at a B step (with a triangular microfacet), with Si in every second site of its edge, of Ir(111)", "series": ["Ir adatoms at a B step (with a triangular microfacet) of Ir(111), with a solute in its edge, in which the solute changes"], "substrate": "The cell has Ir₉₄Si₂ and one adatom, in 10.84 × 12.72 Å at 90°, and is 24.9 Å high. It was cut from the fcc crystal (a = 3.834 Å in r²SCAN+rVV10), with close-packed rows along x, and its lowest 48 atoms are held. The slab is the vicinal (3 3 2) face, whose straight steps have no kinks and lie only five or six rows apart. The added element's arrangement is a chosen model, and wasn't compared with others, such as mixed, clustered or misfitted ones. The clean slab was relaxed in each semilocal method, also from one random shake, which found nothing lower by over 0.02 eV. No other reconstruction was tried, whatever the real face does.", "method": {"r²SCAN+rVV10": "Plane-wave PAW in the DFT code, with a cutoff of 570 eV (the middle of a smooth one), 3 × 3 k-points centred on Γ, Gaussian smearing of 0.15 eV extrapolated to zero, and a dipole correction. Spin is collinear, with a free moment. Each site and saddle is converged to 0.03 eV/Å on DFT's own forces, and each saddle's DFT curvature along its path is negative or nearly zero, unless a doubt says otherwise. Forces had an SCF tolerance of 1e-6 eV an atom, which is looser than the default. Each energy had the default, and the program's search for lower electronic states.", "PBEsol": "Converged in the same way at its own lattice constant (-0.1%), with a cutoff of 420 eV. Its points began at r²SCAN+rVV10's, and it had no search of its own for other sites or paths.", "RPBE": "Converged in the same way at its own lattice constant (+1.4%), with a cutoff of 420 eV. Its points began at r²SCAN+rVV10's, and it had no search of its own for other sites or paths.", "search": "The learned potential PET-MAD-S v1.6.0 and then PET-OMAD-S v1.0.0, corrected to this case's 52 r²SCAN+rVV10 points, proposed the structures. From 22 unlike places it found 11 sites and traced 16 paths between sites, and 5 exchanges with one surface atom, of which DFT followed the lowest if it came within about 0.6 eV of the hops. Every energy here is DFT's, but which sites a saddle joins, and the stability of each point in other directions, rest on that corrected potential.", "left_out": "The energies have no zero-point or thermal part, and no spin–orbit coupling. The cell is neutral, and the surface has no defects but those named."}, "known_errors": ["Against 5 measured barriers along steps, r²SCAN+rVV10's median error is 35% (0.27 eV), and against 10 measured Ehrlich–Schwoebel barriers it is 0.15 eV (120% of their mean size), with 0.68 eV the worst. PBEsol's are 39% and 136%, and RPBE's 30% and 98%. Always guessing the median measured value would err by 18% and 0.05 eV (44%), so both miss our marks. It was noticed afterwards that one measured descent probably counts from a trap at the step's brink. Counted so, r²SCAN+rVV10's median error falls to 0.10 eV (85%), which still misses. Real steps have kinks, at which descent can be easier. On flat faces, mostly of metals, r²SCAN+rVV10's barriers have a median error of 26% against 87 measurements, which misses our mark of 20%.", "Against 26 measured adsorption energies of metal atoms, nearly all on metals, r²SCAN+rVV10's median error is 26% (0.53 eV; always guessing the measured median gives 15%), and it binds too strongly in 21. That misses our mark of 10%.", "A harder search from other starts, begun on another potential, was made for 7 random cases of this sort (1 slower one had not ended, and may do worse). It changed none of 27 barriers by over 0.03 eV, and 1 more had a value in only one of the searches. Rearranged structures are only met by chance, and it met one over 0.1 eV below the usual search's lowest in none of those cases.", "In 4 random cases at steps, one more layer with a finer k-mesh and more vacuum changed barriers by a mean of 0.02 eV (4% of their mean size) and at most 0.05 eV, and adsorption energies by a mean of 0.01 eV (1% or less of their mean size) and at most 0.01 eV. It changed one case's Ehrlich–Schwoebel barriers by more, from +0.09 to -0.06 eV by a hop, and from -0.07 to -0.16 by exchange. Wider terraces weren't tried. "], "meanings": "An adsorption energy is from the clean slab and the free atom, and is negative where the atom binds. The terrace's hop runs along the step, between the first and second rows behind the edge's own. A barrier for descending counts from the lowest site at the brink, or from the terrace's if the brink has none. An Ehrlich–Schwoebel barrier is the descent's saddle less that of the terrace's hop. In an exchange the adatom takes the place of an atom of the edge, and pushes it out to the step's foot. Exchange on the terrace and along the foot isn't covered, though on some (100) faces it is the terrace's easier move.", "doubts": ["Some of these results are doubtful; see the notes after them."], "energies_eV": {"barrier for hopping on the terrace": {"r²SCAN+rVV10": 0.363, "PBEsol": 0.42, "RPBE": 0.387}, "barrier for hopping along the step's foot": {"r²SCAN+rVV10": 1.407, "PBEsol": 1.354, "RPBE": 1.275}, "barrier for descending by a hop": {"r²SCAN+rVV10": 0.62, "PBEsol": 0.654, "RPBE": 0.563}, "Ehrlich–Schwoebel barrier, by a hop": {"r²SCAN+rVV10": -0.578, "PBEsol": -0.618, "RPBE": -0.674}, "barrier for descending by exchange": {"r²SCAN+rVV10": 0.347, "PBEsol": 0.302, "RPBE": 0.425}, "Ehrlich–Schwoebel barrier, by exchange": {"r²SCAN+rVV10": -0.85, "PBEsol": -0.97, "RPBE": -0.813}, "energy at the step's foot, from the terrace": {"r²SCAN+rVV10": -1.376, "PBEsol": -1.394}, "adsorption energy at the step's foot": {"r²SCAN+rVV10": -6.905, "PBEsol": -7.597, "RPBE": -6.014}, "adsorption energy in the rearranged structure": {"r²SCAN+rVV10": -6.937}}, "agreement_between_methods": ["The barrier for hopping along the step's foot spans 0.132 eV among these 3 methods, or 10% of their mean size.", "The adsorption energy at the step's foot spans 1.583 eV among these 3 methods, or 23% of their mean size.", "Of descent by a hop and descent by exchange, descent by exchange is lower in r²SCAN+rVV10, PBEsol and RPBE.", "They agree on the sign of each energy that more than one of them gives."], "rates_per_second": {"about": "At 25, 100, 250 and 400 °C, for crossing one copy of that saddle from the site that its barrier counts from, by transition-state theory with no tunnelling or recrossing. Every method takes r²SCAN+rVV10's prefactors, which treat the adatom alone, on a held slab, as a quantum harmonic oscillator. The prefactors haven't been checked against measurements, and an error of 0.1 eV in a barrier changes a rate 49-fold at 25 °C and 5.6-fold at 400 °C.", "hopping on the terrace": {"prefactor": "2.9e12, 2.9e12, 2.9e12, 2.8e12 (from vibrations of 3.0, 3.3 and 4.5 THz at the site, and 3.3 and 4.8 THz across the saddle)", "r²SCAN+rVV10": "2.1e6, 3.6e7, 9.1e8, 5.5e9", "PBEsol": "2.3e5, 6.1e6, 2.6e8, 2.0e9", "RPBE": "8.2e5, 1.7e7, 5.3e8, 3.6e9", "fastest_over_slowest": "9.2, 5.9, 3.5, 2.7"}, "hopping along the step's foot": {"prefactor": "3.2e12, 3.2e12, 3.2e12, 3.2e12 (from vibrations of 2.7, 3.7 and 4.8 THz at the site, and 3.6 and 4.3 THz across the saddle)", "r²SCAN+rVV10": "5.3e-12, 3.2e-7, 8.8e-2, 9.2e1", "PBEsol": "4.1e-11, 1.6e-6, 2.9e-1, 2.3e2", "RPBE": "8.9e-10, 1.9e-5, 1.6e0, 9.0e2", "fastest_over_slowest": "1.7e2, 61, 19, 9.7"}, "descending by a hop": {"prefactor": "2.3e12, 2.3e12, 2.3e12, 2.3e12 (from vibrations of 2.4, 4.1 and 4.9 THz at the site, and 4.5 and 4.7 THz across the saddle)", "r²SCAN+rVV10": "7.6e1, 9.6e3, 2.4e6, 5.2e7", "PBEsol": "2.0e1, 3.3e3, 1.1e6, 2.9e7", "RPBE": "6.9e2, 5.7e4, 8.6e6, 1.4e8", "fastest_over_slowest": "35, 17, 7.5, 4.8"}, "descending by exchange": {"prefactor": "2.9e12, 2.9e12, 2.9e12, 2.8e12 (assumed to be that for hopping on the terrace, so these rates may be tenfold off or more)", "r²SCAN+rVV10": "3.9e6, 5.9e7, 1.3e9, 7.2e9", "PBEsol": "2.2e7, 2.4e8, 3.5e9, 1.6e10", "RPBE": "1.9e5, 5.2e6, 2.3e8, 1.9e9", "fastest_over_slowest": "1.2e2, 46, 15, 8.3"}}, "sites_and_saddles_in_r²SCAN+rVV10": {"terrace site": {"nearest_neighbours_A": "2 Ir at 2.42, 1 Ir at 2.43", "distance_beyond_the_edge's_row_A": -3.65, "height_over_the_edge's_row_A": 1.7, "most_displaced_atom_of_the_slab": "Ir, by 0.48 Å", "adatom's_Bader_charge_e": -0.07, "adatom's_Hirshfeld_moment_muB": 0.84, "cell's_moment_muB": 1.27, "change_in_the_work_function_eV": -0.25, "atoms_around_the_adatom_A": "Ir 0.00 0.00 0.00; Ir 1.48 -0.75 -1.77; Ir -1.49 -0.71 -1.77; Ir -0.02 2.08 -1.25; Ir 2.67 1.60 -1.42; Ir -2.76 1.61 -1.42; Ir 0.00 -2.97 -2.22; Ir -0.01 0.50 -3.76"}, "saddle on the terrace": {"energy_over_the_terrace_site_eV": 0.363, "nearest_neighbours_A": "2 Ir at 2.40, 1 Ir at 2.87", "distance_beyond_the_edge's_row_A": -3.34, "height_over_the_edge's_row_A": 1.88, "most_displaced_atom_of_the_slab": "Ir, by 0.38 Å", "adatom's_Bader_charge_e": -0.05, "adatom's_Hirshfeld_moment_muB": 1.26, "cell's_moment_muB": 1.63, "change_in_the_work_function_eV": -0.33, "adatom's_rough_share_of_the_motion_along_the_path": 0.92, "atoms_around_the_adatom_A": "Ir 0.00 0.00 0.00; Ir 0.75 1.69 -1.53; Ir -0.74 -1.01 -2.05; Ir -2.01 1.31 -1.58; Ir 2.05 -0.91 -1.98; Si -0.81 3.59 -1.43; Ir 3.41 1.33 -1.66; Ir -3.40 -0.94 -2.04; Ir 0.70 0.24 -4.03; Ir 0.71 -3.24 -2.46"}, "site at the brink": {"energy_over_the_terrace_site_eV": -0.835, "nearest_neighbours_A": "1 Si at 2.22, 1 Ir at 2.42, 1 Ir at 2.51", "distance_beyond_the_edge's_row_A": -0.3, "height_over_the_edge's_row_A": 1.52, "most_displaced_atom_of_the_slab": "Si, by 0.54 Å", "adatom's_Bader_charge_e": -0.71, "adatom's_Hirshfeld_moment_muB": 0.0, "change_in_the_work_function_eV": -0.24, "atoms_around_the_adatom_A": "Ir 0.00 0.00 0.00; Si 1.51 0.59 -1.52; Ir -1.90 0.53 -1.41; Ir -0.43 -1.74 -1.75; Ir 2.39 -1.71 -1.80; Ir -0.41 1.85 -3.34; Ir 0.98 -0.48 -3.75; Ir -3.10 -1.73 -1.84"}, "saddle of the descent by a hop": {"energy_over_the_terrace_site_eV": -0.215, "nearest_neighbours_A": "1 Si at 2.20, 1 Ir at 2.35", "distance_beyond_the_edge's_row_A": 0.73, "height_over_the_edge's_row_A": 1.14, "most_displaced_atom_of_the_slab": "Si, by 0.45 Å", "adatom's_Bader_charge_e": -0.76, "adatom's_Hirshfeld_moment_muB": 0.0, "change_in_the_work_function_eV": -0.19, "adatom's_rough_share_of_the_motion_along_the_path": 0.95, "atoms_around_the_adatom_A": "Ir 0.00 0.00 0.00; Si 1.62 -0.62 -1.35; Ir -1.91 -0.55 -1.26; Ir -0.22 -2.75 -1.58; Ir -0.20 0.78 -3.09; Ir 1.16 -1.57 -3.58; Ir 2.54 0.78 -3.13; Ir 2.58 -2.83 -1.62"}, "saddle of the descent by exchange": {"energy_over_the_terrace_site_eV": -0.488, "nearest_neighbours_A": "1 Si at 2.19, 2 Ir at 2.47", "distance_beyond_the_edge's_row_A": -0.76, "height_over_the_edge's_row_A": 1.32, "most_displaced_atom_of_the_slab": "Si, by 0.93 Å, with its neighbours 1 Ir at 2.19, 2 Ir at 2.33 Å", "adatom's_Bader_charge_e": -0.75, "adatom's_Hirshfeld_moment_muB": 0.0, "change_in_the_work_function_eV": -0.16, "adatom's_rough_share_of_the_motion_along_the_path": 0.25, "atoms_around_the_adatom_A": "Ir 0.00 0.00 0.00; Si 0.00 1.80 -1.25; Ir 1.46 -1.31 -1.50; Ir -1.46 -1.30 -1.50; Ir 2.80 0.96 -1.14; Ir -2.83 0.96 -1.14; Ir 0.00 -0.10 -3.50; Ir 0.00 -3.55 -1.94; Ir -1.40 2.27 -3.05; Ir 1.40 2.27 -3.06"}, "site at the step's foot": {"energy_over_the_terrace_site_eV": -1.376, "nearest_neighbours_A": "1 Si at 2.26, 1 Ir at 2.48, 1 Ir at 2.50, 1 Ir at 2.79", "distance_beyond_the_edge's_row_A": 1.68, "height_over_the_edge's_row_A": 0.07, "most_displaced_atom_of_the_slab": "Si, by 0.49 Å", "adatom's_Bader_charge_e": -0.63, "adatom's_Hirshfeld_moment_muB": 0.01, "cell's_moment_muB": 0.45, "change_in_the_work_function_eV": -0.04, "atoms_around_the_adatom_A": "Ir 0.00 0.00 0.00; Si 1.31 -1.82 -0.30; Ir -0.54 -0.36 -2.39; Ir -1.93 -1.55 -0.36; Ir 0.83 1.91 -1.85; Ir 2.23 -0.36 -2.21; Ir -1.87 1.96 -1.92; Ir 0.87 -2.68 -2.69; Ir -0.52 -3.87 -0.73; Ir -3.26 -0.35 -2.26; Ir 3.78 -1.67 -0.36"}, "saddle along the step's foot": {"energy_over_the_terrace_site_eV": 0.03, "nearest_neighbours_A": "2 Ir at 2.41, 1 Ir at 2.79, 1 Ir at 2.87", "distance_beyond_the_edge's_row_A": 2.36, "height_over_the_edge's_row_A": 0.03, "most_displaced_atom_of_the_slab": "Ir, by 0.28 Å", "adatom's_Bader_charge_e": -0.01, "adatom's_Hirshfeld_moment_muB": 1.15, "cell's_moment_muB": 1.74, "change_in_the_work_function_eV": -0.11, "adatom's_rough_share_of_the_motion_along_the_path": 0.95, "atoms_around_the_adatom_A": "Ir 0.00 0.00 0.00; Ir -0.21 -2.37 -0.39; Ir 0.08 1.34 -2.01; Ir 1.46 -1.05 -2.13; Ir -1.30 -1.02 -2.35; Ir -2.66 1.29 -2.02; Ir 2.80 1.28 -2.01; Si -2.73 -2.45 -0.53; Si 2.94 -2.44 -0.56; Ir -1.29 3.58 -1.61; Ir 1.43 3.58 -1.61"}, "rearranged structure": {"energy_over_the_terrace_site_eV": -1.408, "nearest_neighbours_A": "1 Ir at 2.58, 1 Ir at 2.63, 1 Ir at 2.64, 1 Ir at 2.65, 1 Ir at 2.66, 1 Ir at 2.68, 1 Si at 2.71", "distance_beyond_the_edge's_row_A": -0.02, "height_over_the_edge's_row_A": -0.01, "most_displaced_atom_of_the_slab": "Ir, by 2.67 Å, with its neighbours 1 Si at 2.36, 1 Ir at 2.62, 1 Ir at 2.66, 3 Ir at 2.68, 1 Ir at 2.69, 1 Ir at 2.82 Å", "adatom's_Bader_charge_e": -0.13, "adatom's_Hirshfeld_moment_muB": 0.0, "change_in_the_work_function_eV": 0.0, "atoms_around_the_adatom_A": "Ir 0.00 0.00 0.00; Ir -0.01 -1.04 -2.36; Ir -1.32 -2.25 -0.37; Ir 1.34 -2.24 -0.38; Ir 1.36 1.30 -1.86; Ir -1.34 1.33 -1.88; Ir -2.68 0.00 0.03; Si 2.71 -0.06 -0.12; Ir 2.71 -1.04 -2.37; Ir -2.73 -1.06 -2.36; Ir 0.00 3.63 -1.56"}}, "clean_surface": {"work_function_eV": {"r²SCAN+rVV10": 5.36, "PBEsol": 5.35, "RPBE": 5.11}}, "free_atom": {"moment_muB": {"r²SCAN+rVV10": 3.0, "PBEsol": 3.0, "RPBE": 3.0}}, "notes_on_the_results": {"doubts": ["The search met a structure in which the atom has gone beneath the surface, or displaced or reacted with its atoms, and which is 0.03 eV lower in r²SCAN+rVV10. So any barriers are those of a metastable adatom, and the barrier to that structure, which wasn't calculated, may be lower.", "For the clean slab, the program warned in r²SCAN+rVV10 that it couldn't rule out a lower magnetic state.", "For the site at the brink, the program warned in r²SCAN+rVV10 that it couldn't confirm the electronic state as the lowest."]}, "run_times": ["r²SCAN+rVV10 relaxation of a bulk metal in the DFT code (1 atoms): 12 s on 8 vCPUs (AMD EPYC).", "r²SCAN+rVV10 relaxation of a clean slab (96 atoms): 5,210 s on 16 vCPUs (AMD EPYC).", "search for sites and paths on the learned potential PET-MAD-S v1.6.0 (97 atoms): 1,397 s on 8 vCPUs (AMD EPYC).", "r²SCAN+rVV10 single points that steer the search in the DFT code, 13 runs (97 atoms): 384 to 1,654 s each on 16 vCPUs (AMD EPYC, Intel Xeon).", "search for sites and paths on the learned potential PET-OMAD-S v1.0.0, corrected to the DFT points so far, 2 runs (97 atoms): 633 to 1,057 s each on 8 vCPUs (AMD EPYC).", "search for sites and paths on the learned potential PET-OMAD-S v1.0.0, corrected to the DFT points so far, 3 runs (97 atoms): 158 to 614 s each on 16 vCPUs (AMD EPYC, Intel Xeon).", "r²SCAN+rVV10 points that settle a minimum, and its search for lower states, in the DFT code, 5 runs (97 atoms): 1,646 to 3,661 s each on 16 vCPUs (AMD EPYC, Intel Xeon).", "convergence of a site or saddle in the DFT code, with no result as it ran out of memory, 5 runs: 1,695 to 2,259 s each on 16 vCPUs (AMD EPYC, Intel Xeon).", "r²SCAN+rVV10 points that settle a saddle, and its search for lower states, in the DFT code, 5 runs (97 atoms): 2,050 to 3,281 s each on 32 vCPUs (AMD EPYC, Intel Xeon).", "r²SCAN+rVV10 single point of a clean slab, with the search for lower states, in the DFT code (96 atoms): 3,108 s on 16 vCPUs (AMD EPYC).", "r²SCAN+rVV10 states of a free atom in the DFT code (1 atoms): 242 s on 8 vCPUs (AMD EPYC).", "r²SCAN+rVV10 single points for the adatom's vibrations in the DFT code, 6 runs (97 atoms): 482 to 2,276 s each on 16 vCPUs (AMD EPYC, Intel Xeon).", "PBEsol relaxation of a bulk metal in the DFT code (1 atoms): 8 s on 8 vCPUs (AMD EPYC).", "PBEsol relaxation of a clean slab, 2 runs (96 atoms): 62 to 986 s each on 16 vCPUs (AMD EPYC, Intel Xeon).", "PBEsol single point of a clean slab, with the search for lower states, in the DFT code (96 atoms): 411 s on 16 vCPUs (AMD EPYC).", "PBEsol states of a free atom in the DFT code (1 atoms): 30 s on 8 vCPUs (AMD EPYC).", "PBEsol points that settle a minimum, and its search for lower states, in the DFT code, 3 runs (97 atoms): 428 to 484 s each on 16 vCPUs (AMD EPYC).", "PBEsol points that settle a saddle, and its search for lower states, in the DFT code, 5 runs (97 atoms): 567 to 1,471 s each on 16 vCPUs (AMD EPYC, Intel Xeon).", "RPBE relaxation of a bulk metal in the DFT code (1 atoms): 9 s on 8 vCPUs (AMD EPYC).", "RPBE relaxation of a clean slab, 2 runs (96 atoms): 59 to 757 s each on 16 vCPUs (AMD EPYC, Intel Xeon).", "RPBE single point of a clean slab, with the search for lower states, in the DFT code (96 atoms): 623 s on 16 vCPUs (Intel Xeon).", "RPBE states of a free atom in the DFT code (1 atoms): 49 s on 8 vCPUs (AMD EPYC).", "RPBE points that settle a minimum, and its search for lower states, in the DFT code, 3 runs (97 atoms): 638 to 842 s each on 16 vCPUs (AMD EPYC, Intel Xeon).", "RPBE points that settle a saddle, and its search for lower states, in the DFT code, 5 runs (97 atoms): 432 to 1,041 s each on 16 vCPUs (AMD EPYC, Intel Xeon)."]}